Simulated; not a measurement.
{"formula": "Ca2LaAg6", "space_group": "P6/mmm", "property": "Bader charges", "method": {"name": "r²SCAN, with Bader's analysis of the density", "program": "our DFT code", "known_error": "In our tests on over 100 crystals, our DFT code's and VASP's mean charges of an element differed by 0.01 e in the median, and by about 0.3 e at most, in perchlorates, where our DFT code's match a calculation with all the electrons."}, "notes": ["A Bader charge is not an oxidation state: in a salt it's usually smaller, and in an alloy it also counts how the atoms share the space.", "Our own script averages the atoms' charges, and gives any maximum of the density on a bond between two like atoms of a non-metal or metalloid to those atoms.", "Electrons between the atoms, as in an electride, count as an atom's unless the density has a maximum there."], "values": {"mean_charges_e": {"Ca": 1.41, "La": 1.46, "Ag": -0.71}, "mean_basin_volumes_Å3": {"Ca": 15.0, "La": 23.3, "Ag": 26.9}}, "structure": {"cell": {"a": 8.226, "c": 3.669}, "sites": [["Ca", "2c", "1/3", "2/3", 0], ["La", "1a", 0, 0, 0], ["Ag", "6k", 0.3351, 0, 0.5]], "relaxed_in": "r²SCAN", "starting_structure": "a calculated one from the Alexandria database"}, "ground_state": {"method": "r²SCAN", "program": "our DFT code", "energy_above_hull_meV_per_atom": 29, "magnetic_order": "none"}, "run_times": {"this_property": ["Our DFT code, r²SCAN single point with Bader charges (9 atoms, 504 k-points): 22 s on 4 vCPUs (AMD EPYC)."]}}